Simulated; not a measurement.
{"formula": "La3Ge5", "space_group": "Cmcm", "property": "optical response and colour of a metal", "method": {"name": "r²SCAN", "program": "dft", "known_error": "In our tests on 21 metals, its reflectance near 633 nm missed the measured one by 4 percentage points in the median, but by 19 to 28 in copper, TiN and AuAl₂, and in an earlier test by 38 in VN."}, "notes": ["The spectrum is that of independent particles, without local fields or spin–orbit coupling. The free electrons' damping isn't calculated, but taken as 0.1 eV. The transitions between bands are smeared by 0.1 eV, and their lifetimes, which would smooth peaks and dips, are left out.", "A reflectance is a flat surface's at normal incidence, and the colour is that of its mirror reflection in daylight. They and ε are means over polarisations. The film is free-standing and has that mean ε, and the sunlight is AM1.5G. The sphere is far smaller than the wavelength, and a value for a range is a mean over photon energy. The dip is the lowest clear local minimum from 390 to 750 nm, and its place is only rough.", "r²SCAN misplaces the f levels of La, so the transitions from or to them are unreliable.", "The lowest plasmon is taken as the first energy at which ε₁ rises through zero with an ε₂ under 2, or under 5 if that zero is sharp. The strongest peak of energy loss can lie far higher. Over 8 eV ε₁ often grazes zero, so the plasmon can be many eV wide, and another zero could have counted. Its energy hasn't been tested against measurement."], "caution": "The crystal's structure or ground state is in some doubt; see the notes after the results.", "structure": {"cell": {"a": 9.792, "b": 7.97, "c": 9.816}, "sites": [["La", "4c", 0, 0.1505, 0.25], ["La", "8e", 0.2938, 0, 0], ["Ge", "4c", 0, 0.5516, 0.25], ["Ge", "8f", 0, 0.1903, 0.5582], ["Ge", "8g", 0.1933, 0.7859, 0.25]], "relaxed_in": "r²SCAN", "starting_structure": "a calculated one from the Open Quantum Materials Database"}, "values": {"unscreened_plasma_energy_of_free_electrons_eV": 2.8, "least_unscreened_plasma_energy_over_polarisations_eV": 2.49, "polarisation_of_plasmon_and_onset": "along c", "lowest_plasmon_eV": 13.89, "interband_onset_eV": null, "reflectance_percent": {"450 nm": 53, "550 nm": 50, "633 nm": 45, "650 nm": 45}, "permittivity_at_633_nm": {"ε1": 7.7, "ε2": 16}, "dip_in_reflectance": {"wavelength_nm": 660, "reflectance_percent": 45}, "interband_ε2": {"0.5 eV": 53, "0.75 eV": 36, "1 eV": 29, "1.25 eV": 24, "1.5 eV": 22, "2 eV": 17, "3 eV": 16, "5 eV": 9.7}, "colour_CIELAB": {"L*": 75, "a*": -2, "b*": -3, "C*": 4}, "sunlight_absorbed_by_an_opaque_piece_percent": 46, "daylight_through_a_10_nm_film_percent": 23, "width_of_hyperbolic_range_eV": 0.0, "absorption_of_a_small_sphere_in_water_um2_per_um3": {"400 to 700 nm": 12, "700 to 1350 nm": 6.0}, "mean_interband_ε2_from_800_to_2500_nm": 31}, "ground_state": {"method": "r²SCAN", "program": "dft", "energy_above_hull_meV_per_atom": 50, "magnetic_order": "none"}, "notes_on_the_results": {"notes": ["The free electrons' plasma energy is 2.80 eV (2.7 along a, 2.5 along b and 3.1 along c). The plasmon is given for light polarised along c, where the crystal conducts best. That polarisation's ε₁ first rises through zero at 1.00 eV, but with an ε₂ of 26 that is too damped to count as a plasmon. The lowest zero that is sharp, or has little loss, is the plasmon at 13.89 eV.", "Up to 8 eV, the mean ε₂ of the transitions between bands has a local peak of 22 at 2.5 eV. For light polarised along c, the ε₂ of the transitions between bands is already over 1 at 0.3 eV, the lowest energy that is looked at, so no onset is given. A clear window, in which it stays under 1 just above the plasmon, is looked for only where the plasmon lies under 5 eV.", "At 633 nm, depending on the polarisation, it reflects 43% along a, 48% along b and 44% along c, a contrast of 5 points.", "The absorption of a small sphere of it in water has no strong, clear peak between 0.5 and 5 eV, but rises to 54 μm² per μm³ by 5 eV. The sphere's plasmon needs ε₁ near −3.5 and a small ε₂.", "From 2.70 eV to 3.88 eV, ε₁ is negative for one polarisation and positive for another, and that is the widest of several such stretches. But to count as hyperbolic it has to be larger in size than ε₂ in both, and no such range is 0.05 eV wide. Within that stretch it comes nearest at 3.60 eV, where ε is 0.32 + 16i along a, −3.0 + 14i along b and 2.8 + 16i along c.", "The remaining notes are on the crystal's structure and ground state.", "The crystal lies 50 meV per atom above another structure of this formula, one from the Materials Project in space group Fdd2."]}, "run_times": {"this_property": ["r²SCAN single point with independent-particle optics (16 atoms, 192 k-points, 48-point k-mesh for the optics, 283 bands, k·p interpolation between the k-points): 87 s on 16 vCPUs (Intel Xeon)."]}}